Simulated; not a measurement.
{"formula": "La6MnBi2", "space_group": "P-62m", "property": "orbital make-up of the electronic states", "method": {"name": "r²SCAN+rVV10, with Löwdin's projections of the states", "program": "our DFT code", "known_error": "In our tests on 61 crystals, our DFT code and VASP agreed within 0.05 eV on a centre and 1 point on a share nine times in ten, but another choice of orbitals often changes a share by 10 to 60% of itself, and typically moves a centre by 0.1 eV, or by 0.3 for an early metal's d and 0.7 for a metal's p."}, "notes": ["Our DFT code projects the states on free atoms' orbitals, made orthogonal by Löwdin's method, and our own script averages over energy, so counts and shares are approximate.", "A shell's centre is the mean energy of the middle 80% of its filled states, over all its element's atoms, and its marks are the means around their 10% and 90% points. Its count includes its share of the bonds, so a formally empty shell has one too.", "Energies are from the Fermi level, and states are counted down to −12 eV, or −17 for La 5d, Bi 6s and Bi 6p. A shell may have gaps between its marks, so its centre is a mean and needn't be a level. Weight in a distant band can pull a mark far out, and the centre too.", "Densities of states are of both spins, and are converged to about 5%, except beside narrow peaks and in dips. Those at the Fermi level are averaged over about 0.1 eV, so beside a steep edge they take in its tail.", "The rest of the states lies in shells that aren't named, such as most elements' outer s, or in no orbital, as between the atoms. Most metals' empty p shells aren't projected on, so their neighbours' counts and shares take in part of that weight.", "The d shell of La is wide enough to take in part of the neighbours' states, so its weight in the filled states and at the Fermi level can be too high.", "The f shell of La is empty in the free atom, so its count is mixed in from other states, and its weight in the filled states and at the Fermi level depends much on the projection.", "These states are calculated without spin–orbit coupling, which would split Bi 6p.", "The remaining notes are on the crystal's structure and ground state.", "r²SCAN+rVV10 can give a metal moments that are too large, or that the real one lacks, and can choose the wrong order."], "structure": {"cell": {"a": 8.745, "c": 4.593}, "sites": [["La", "3f", 0.4104, 0, 0], ["La", "3g", 0.7602, 0, 0.5], ["Mn", "1a", 0, 0, 0], ["Bi", "2d", "1/3", "2/3", 0.5]], "relaxed_in": "r²SCAN+rVV10", "starting_structure": "a calculated one from the Alexandria database"}, "values": {"filled_shells": {"La 5d": {"electrons_per_atom": 2.2, "centre_eV": -1.38, "lower_mark_eV": -3.9, "upper_mark_eV": -0.2}, "La 4f": {"electrons_per_atom": 0.1, "centre_eV": -1.12, "lower_mark_eV": -3.0, "upper_mark_eV": -0.1}, "Mn 3d": {"electrons_per_atom": 5.4, "centre_eV": -3.23, "lower_mark_eV": -3.4, "upper_mark_eV": -1.5}, "Bi 6s": {"electrons_per_atom": 1.6, "centre_eV": -10.9, "lower_mark_eV": -11.0, "upper_mark_eV": -10.7}, "Bi 6p": {"electrons_per_atom": 3.6, "centre_eV": -2.53, "lower_mark_eV": -3.3, "upper_mark_eV": -1.4}}, "states_at_the_fermi_level_per_eV_per_atom": 0.66, "mean_states_per_eV_per_atom_in_ranges_from_the_fermi_level": {"−1.5 to 0 eV": 0.88, "−0.3 to 0 eV": 1.0, "0 to 0.3 eV": 0.57, "0 to 1.5 eV": 1.37}, "shares_at_the_fermi_level_percent": {"La 5d": 71, "La 4f": 6, "Mn 3d": 4, "Bi 6p": 4, "the rest": 16}, "states_at_the_fermi_level_per_eV_per_atom_of_its_element": {"La 5d": 0.7, "La 4f": 0.062, "Mn 3d": 0.21, "Bi 6s": 0.007, "Bi 6p": 0.1}}, "ground_state": {"method": "r²SCAN+rVV10", "program": "our DFT code", "energy_above_hull_meV_per_atom": 24, "magnetic_order": "ferrimagnetic"}, "notes_on_the_results": {"notes": ["Within 1.5 eV of the Fermi level the density of states, per eV and atom and averaged over about 0.1 eV, is highest (2.69) at the upper end of that range. Within 1.5 eV of the Fermi level it is lowest (0.36) at the lower end of that range."]}, "run_times": {"this_property": ["Our DFT code, r²SCAN+rVV10 single point with density of states (9 atoms, 200 k-points, 1,134-point k-mesh for the density of states, spin-polarised): 95 s on 16 vCPUs (AMD EPYC)."]}}